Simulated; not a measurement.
{"material": "amorphous Ti₅₉Hf₄₁ oxide", "family": "amorphous high-κ oxides", "design": {"base": "Hf", "second": "Ti", "second_percent": 59, "third": null, "third_percent": 0, "fourth": null, "fourth_percent": 0, "nitrogen": 0}, "nominal_atomic_percent": {"Hf": 13.67, "O": 66.67, "Ti": 19.67}, "method": "One cell of this glass, which learned potentials quenched from the melt and DFT then relaxed. One cell's values scatter about the glass's. Springs kept the hot anions from pairing. So fast a quench leaves more disorder than a real glass has, and the composition may really crystallise or unmix. VASP then calculated the cells in r²SCAN+rVV10 at one k-point, without spin. A cell counts as relaxed if no force is over 0.15 eV/Å. A learned potential proposes how the ions follow a strain or a field, and directions in which it slides are pinned. That can leave one cell's modulus a fifth too high. The moduli are Voigt's averages, an upper bound. Neighbours are counted within 1.32 times the cation's usual distance to its three nearest anions, and their means are over the cations. The mean bond length averages each kind of bond's median. The formation energy is from the elements' crystals and molecules, whose runs had their own cutoff and k-meshes, with no correction. The electrons' responses are plain r²SCAN's. The spectrum is of independent electrons on a finer mesh, with the empty bands raised by HSE06's shift. Tauc's line is fitted where α is 30,000 to 200,000 per cm, and no gap is given where it ends well below the cells' lowest transitions. The index is at 633 nm, from ε∞ in a finite field, with that spectrum's dispersion.", "check_against_measurements": {"summary": "Against measurements on dense films and bulk glasses of oxides and oxynitrides, this method's mean error, and its root-mean-square error in a change, were: density 1% low and 5% (45 cases); Young's modulus 18% low and 21% (29 cases); index 1% high and 3% (34 cases); dielectric constant κ 3% low and 37% (76 cases); Tauc gap 13% low and 23% (31 cases, and 1 with no value). Over amorphous materials of all sorts, they were 1% high and 2% for 50 bond lengths, and 1% high and 13% for 53 coordination numbers. No formation energy or thermal conductivity was compared.", "properties": {"density": {"bar": "met", "least_change_taken_as_resolved": "12%"}, "Young's modulus": {"bar": "missed, with an error in a change of 21% (23% among films), against a bar of 11% and 64% for predicting no change", "least_change_taken_as_resolved": "26%"}, "refractive index": {"bar": "missed, with an error in a change of 4.1% among films, against a bar of 3.5% and 19% for predicting no change", "least_change_taken_as_resolved": "7%"}, "dielectric constant κ": {"bar": "missed, with an error in a change of 37% (45% among films), against a bar of 15% and 90% for predicting no change", "least_change_taken_as_resolved": "57%"}, "Tauc gap": {"bar": "missed, with an error in a change of 23%, against a bar of 9% and 39% for predicting no change", "least_change_taken_as_resolved": "26%"}, "mean bond length": {"bar": "missed, with an error in a change of 2.7% among films, against a bar of 2% and 22% for predicting no change", "least_change_taken_as_resolved": "4%"}, "mean coordination number": {"bar": "missed, with an error in a change of 13% (15% among films), against a bar of 10% and 69% for predicting no change", "least_change_taken_as_resolved": "17%"}}}, "atoms_in_the_cell": {"Hf": 14, "O": 68, "Ti": 20}, "density_g_per_cm3": 6.196, "youngs_modulus_gpa": 133.14, "mean_coordination": 5.971, "mean_bond_length_angstrom": 2.022, "formation_energy_ev_per_atom": -3.47, "static_dielectric_constant": 21.164, "refractive_index": 2.244, "tauc_gap_ev": 4.205, "bulk_modulus_gpa": 112.347, "shear_modulus_gpa": 51.11, "electronic_dielectric_constant": 4.8, "hse06_gap_between_levels_at_gamma_ev": 4.208, "failures": [], "structure_from_the_learned_potential": {"cubic_cell_side_angstrom": 10.676, "positions_angstrom": {"Hf": [[2.878, 2.191, 7.525], [10.533, 1.817, 6.243], [4.856, 0.548, 0.219], [6.135, 3.412, 6.226], [5.189, 5.598, 3.386], [0.358, 8.998, 6.928], [2.423, 4.37, 2.064], [9.08, 4.182, 8.307], [3.657, 8.143, 1.835], [8.029, 0.938, 8.459], [5.197, 10.606, 7.577], [7.437, 6.052, 1.054], [6.283, 2.424, 2.635], [6.228, 8.465, 9.807]], "O": [[9.647, 7.493, 7.492], [5.84, 6.551, 10.313], [10.22, 3.493, 9.89], [8.849, 2.367, 7.273], [10.648, 2.357, 1.493], [2.013, 2.558, 3.073], [7.82, 2.711, 9.608], [1.876, 5.6, 5.957], [2.618, 8.113, 0.16], [6.38, 0.262, 4.711], [0.297, 8.837, 9.344], [8.034, 6.486, 2.957], [9.231, 8.898, 5.603], [7.931, 9.16, 3.46], [0.939, 1.759, 8.105], [4.913, 9.115, 6.086], [6.338, 4.515, 2.116], [4.006, 1.334, 9.086], [1.262, 5.32, 3.643], [2.049, 8.428, 3.059], [0.645, 10.632, 5.674], [7.311, 4.702, 7.304], [1.24, 0.334, 0.014], [5.642, 7.222, 2.265], [2.483, 2.776, 0.581], [9.389, 0.826, 10.044], [5.383, 4.028, 9.076], [1.791, 2.45, 5.768], [6.336, 0.365, 1.753], [1.281, 8.205, 5.315], [10.438, 5.821, 9.103], [5.06, 9.175, 0.66], [6.371, 10.637, 9.444], [8.175, 8.621, 9.102], [8.791, 4.397, 1.103], [2.78, 4.002, 8.573], [3.906, 0.792, 6.356], [4.346, 9.127, 8.846], [6.301, 1.701, 7.353], [9.767, 10.62, 7.636], [7.403, 8.334, 0.849], [8.27, 2.014, 2.174], [6.384, 7.469, 7.869], [10.525, 4.093, 6.842], [4.492, 6.004, 7.472], [4.789, 9.294, 3.239], [3.931, 7.005, 4.884], [4.118, 3.326, 6.166], [6.792, 3.05, 4.458], [10.279, 3.129, 4.408], [5.177, 2.451, 0.77], [5.852, 5.485, 5.258], [1.838, 10.03, 8.024], [0.4, 0.312, 2.893], [1.153, 5.372, 0.959], [7.313, 10.066, 6.979], [7.926, 5.512, 9.582], [7.145, 7.556, 5.568], [3.943, 4.009, 3.543], [9.447, 6.868, 0.526], [2.11, 7.242, 8.09], [2.789, 0.199, 4.195], [3.284, 6.293, 2.625], [9.726, 6.14, 5.018], [3.286, 0.248, 1.436], [3.888, 4.868, 0.648], [4.679, 1.576, 3.695], [9.127, 0.973, 4.752]], "Ti": [[1.342, 9.916, 4.099], [5.309, 7.112, 6.133], [10.295, 5.172, 0.206], [6.239, 5.526, 8.734], [9.007, 2.576, 0.336], [9.911, 1.869, 3.077], [8.015, 8.298, 7.177], [4.613, 10.414, 4.643], [0.192, 4.791, 5.173], [2.191, 6.852, 4.281], [6.509, 9.221, 2.17], [0.353, 0.307, 9.182], [8.529, 7.386, 4.346], [3.256, 2.456, 4.453], [1.794, 1.289, 1.48], [9.716, 7.546, 9.478], [4.024, 3.519, 10.28], [2.519, 8.656, 9.145], [8.008, 10.298, 5.013], [2.711, 5.578, 7.559]]}}, "structure_relaxed_by_dft": {"cubic_cell_side_angstrom": 10.679, "positions_angstrom": {"Hf": [[2.882, 2.19, 7.528], [10.542, 1.808, 6.244], [4.869, 0.554, 0.208], [6.144, 3.42, 6.226], [5.192, 5.608, 3.395], [0.372, 8.997, 6.927], [2.424, 4.379, 2.071], [9.084, 4.181, 8.313], [3.668, 8.149, 1.823], [8.035, 0.928, 8.46], [5.2, 10.622, 7.569], [7.422, 6.042, 1.058], [6.278, 2.429, 2.638], [6.238, 8.464, 9.802]], "O": [[9.661, 7.504, 7.504], [5.843, 6.549, 10.314], [10.214, 3.499, 9.899], [8.872, 2.361, 7.287], [10.644, 2.364, 1.504], [2.02, 2.559, 3.073], [7.817, 2.709, 9.614], [1.883, 5.598, 5.956], [2.625, 8.135, 0.147], [6.383, 0.258, 4.704], [0.301, 8.854, 9.347], [7.996, 6.469, 2.977], [9.234, 8.899, 5.616], [7.946, 9.148, 3.461], [0.944, 1.736, 8.103], [4.921, 9.119, 6.079], [6.328, 4.514, 2.113], [4.005, 1.301, 9.07], [1.275, 5.312, 3.654], [2.057, 8.433, 3.055], [0.651, 10.626, 5.679], [7.32, 4.693, 7.317], [1.221, 0.356, 0.033], [5.637, 7.228, 2.257], [2.482, 2.793, 0.586], [9.391, 0.835, 10.042], [5.359, 4.027, 9.064], [1.795, 2.45, 5.769], [6.339, 0.366, 1.751], [1.276, 8.201, 5.306], [10.424, 5.827, 9.11], [5.067, 9.186, 0.651], [6.374, 10.633, 9.435], [8.187, 8.628, 9.101], [8.793, 4.4, 1.113], [2.765, 4.0, 8.568], [3.905, 0.794, 6.345], [4.37, 9.105, 8.826], [6.31, 1.706, 7.354], [9.773, 10.606, 7.648], [7.398, 8.328, 0.85], [8.266, 2.024, 2.17], [6.405, 7.45, 7.872], [10.536, 4.099, 6.853], [4.468, 6.025, 7.475], [4.787, 9.306, 3.223], [3.942, 7.018, 4.875], [4.129, 3.323, 6.177], [6.803, 3.055, 4.454], [10.285, 3.123, 4.421], [5.172, 2.459, 0.767], [5.846, 5.484, 5.279], [1.854, 10.021, 8.023], [0.413, 0.331, 2.902], [1.138, 5.381, 0.982], [7.314, 10.068, 6.982], [7.915, 5.482, 9.6], [7.149, 7.566, 5.567], [3.948, 4.018, 3.552], [9.426, 6.872, 0.525], [2.08, 7.246, 8.075], [2.785, 0.195, 4.193], [3.287, 6.298, 2.626], [9.736, 6.148, 5.019], [3.296, 0.265, 1.423], [3.89, 4.887, 0.647], [4.676, 1.571, 3.694], [9.133, 0.965, 4.761]], "Ti": [[1.336, 9.912, 4.093], [5.315, 7.125, 6.14], [10.284, 5.176, 0.218], [6.242, 5.522, 8.742], [9.004, 2.569, 0.33], [9.903, 1.879, 3.083], [8.033, 8.305, 7.18], [4.604, 10.421, 4.631], [0.197, 4.792, 5.186], [2.2, 6.857, 4.276], [6.51, 9.223, 2.17], [0.355, 0.293, 9.195], [8.528, 7.385, 4.341], [3.259, 2.466, 4.463], [1.799, 1.298, 1.492], [9.732, 7.554, 9.492], [4.016, 3.534, 10.288], [2.551, 8.65, 9.127], [8.01, 10.293, 5.009], [2.696, 5.577, 7.565]]}}, "run_times": ["melt and quench on the learned potential PET-MAD-S 1.6 (with VASP's single points, to correct its pressure), 6 runs (99 to 102 atoms): 6,593 to 8,088 s each on 4 vCPUs (AMD EPYC).", "r²SCAN+rVV10 relaxation in VASP, 6 runs (99 to 102 atoms): 494 to 1,477 s each on 16 vCPUs (AMD EPYC, Intel Xeon).", "r²SCAN response to a field in VASP, 4 runs (102 atoms): 988 to 2,543 s each on 16 vCPUs (AMD EPYC, Intel Xeon).", "r²SCAN+rVV10 force constants in VASP, 4 runs (102 atoms): 805 to 2,601 s each on 16 vCPUs (AMD EPYC, Intel Xeon).", "r²SCAN+rVV10 elastic constants in VASP, 6 runs (99 to 102 atoms): 1,392 to 2,574 s each on 16 vCPUs (AMD EPYC).", "HSE06 levels in VASP, 4 runs (102 atoms): 330 to 488 s each on 16 vCPUs (AMD EPYC).", "r²SCAN optical spectrum in VASP, 4 runs (102 atoms): 665 to 851 s each on 16 vCPUs (AMD EPYC, Intel Xeon)."]}